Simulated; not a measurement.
{"formula": "NbCoAl2", "space_group": "P4/mmm", "property": "altermagnetism and spin splitting", "method": {"name": "r²SCAN", "program": "dft", "known_error": "Its classing of a given order agreed with a second analysis for all 137 antiferromagnets in our tests, so it is as sure as the calculated order and structure."}, "notes": ["The remaining notes are on the crystal's structure and ground state.", "r²SCAN puts the magnetic metals Cr, Fe and Co too low in energy beside many of their compounds, so one that has been made can seem unstable, most of all where that element is among its competing phases.", "r²SCAN can give a metal moments that are too large, or that the real one lacks, and can choose the wrong order."], "structure": {"cell": {"a": 2.867, "c": 6.814}, "sites": [["Nb", "1a", 0, 0, 0], ["Co", "1b", 0, 0, 0.5], ["Al", "2h", 0.5, 0.5, 0.2984]], "relaxed_in": "r²SCAN", "starting_structure": "a calculated one from the Alexandria database"}, "values": {"is_altermagnet": false, "largest_spin_moment_within_a_sphere_μB": 0.8}, "ground_state": {"method": "r²SCAN", "program": "dft", "energy_above_hull_meV_per_atom": 27, "magnetic_order": "antiferromagnetic"}, "notes_on_the_results": {"notes": ["In the calculated order, spins are parallel out to 6.41 Å, and opposed in all of the Co–Co pairs at 6.81 Å and in all at 7.39 Å. The real crystal's pattern can be another.", "It isn't an altermagnet, since a translation takes one spin's atoms to the other's, which makes the two spins' bands the same at every k-point. None of the orders that were searched is one."]}}